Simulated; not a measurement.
{"formula": "C16H10CdCl2N10S2", "space_group": "P-1", "property": "large polarons", "method": {"name": "r²SCAN+rVV10, by Fröhlich's model and Feynman's solution of it, from the band masses, the Born charges and the vibrations at Γ, with the response to a field in r²SCAN", "program": "dft", "known_error": "In our tests on six simple semiconductors and halides, the electrons' coupling lay within 20% of the value that follows from measurements in five (listed by Devreese, arXiv:cond-mat/0004497) and was half of it in CuCl (whose measured phonon we took from memory), and holes, edges of d or f bands and compounds of Pb, Bi or Po weren't tested."}, "notes": ["Masses are in electron masses, at the polar phonons' energy from each band edge, and α is the Fröhlich coupling. The model leaves out short-range forces, which can trap a carrier whatever its α.", "Here k is in the reciprocal vectors of the cell that is given.", "The remaining notes are on the crystal's structure and ground state.", "The gap in r²SCAN+rVV10 is typically 20 to 30% too narrow, by our tests."], "caution": "Some of these results are doubtful; see the notes after them.", "values": {"electron_frohlich_coupling": 5.68, "electron_polaron_binding_meV": null, "electron_polaron_mass_m_e": null, "hole_frohlich_coupling": null, "hole_polaron_binding_meV": null, "hole_polaron_mass_m_e": null, "mean_longitudinal_polar_phonon_meV": 23}, "structure": {"cell": {"a": 5.709, "b": 7.663, "c": 12.187, "alpha": 107.05, "beta": 90.59, "gamma": 90.99}, "sites": [["Cd", "1a", 0, 0, 0], ["C", "2i", 0.0069, 0.1286, 0.2823], ["C", "2i", 0.0314, 0.394, 0.7127], ["C", "2i", 0.0689, 0.7914, 0.5085], ["C", "2i", 0.1655, 0.7196, 0.3127], ["C", "2i", 0.1673, 0.4044, 0.6207], ["C", "2i", 0.2198, 0.8158, 0.4258], ["C", "2i", 0.2993, 0.0348, 0.7726], ["C", "2i", 0.4993, 0.7625, 0.957], ["N", "2i", 0.1056, 0.9682, 0.8119], ["N", "2i", 0.1156, 0.8811, 0.626], ["N", "2i", 0.1226, 0.3149, 0.5122], ["N", "2i", 0.3125, 0.9855, 0.6601], ["N", "2i", 0.3229, 0.1848, 0.0708], ["H", "2i", 0.0789, 0.4727, 0.7996], ["H", "2i", 0.1696, 0.204, 0.287], ["H", "2i", 0.2774, 0.7309, 0.2438], ["H", "2i", 0.3736, 0.9035, 0.4479], ["H", "2i", 0.4309, 0.1201, 0.8283], ["S", "2i", 0.2532, 0.6905, 0.9972], ["Cl", "2i", 0.414, 0.547, 0.6488]], "relaxed_in": "r²SCAN+rVV10", "starting_structure": "a measured one from the Crystallography Open Database"}, "ground_state": {"method": "r²SCAN+rVV10", "program": "dft", "energy_above_hull_meV_per_atom": 308, "magnetic_order": "none"}, "notes_on_the_results": {"notes": ["ε∞ is 2.97 and ε₀ is 4.12, and 1/ε∞ − 1/ε₀, as a mean over directions, is 0.0967. The longitudinal polar modes that screen most lie between 13 and 102 meV. One mean stands for them only roughly.", "Electrons, at the zone-boundary point k = (0.5, −0.5, 0.5): the conductivity mass is 3.9, and α uses ⟨√m⟩² = 5.2. Summed over the polar modes, α is 5.68, and with a mean phonon of 24 meV the length √(ħ/2mω) is 5.6 Å. The polaron is bound by 148 meV, and its mass is 46. With the band's anisotropy, the coupling adds to the polaron's mass, to first order, as α = 7.89 would in a round band. By direction and band, the masses run from about 1.7 to 47 or more, so one mass stands for them only roughly. The polaron's binding and mass count as no value, since so strongly coupled a carrier may well trap itself and hop, which a large polaron's model doesn't describe.", "Holes, at the zone-boundary point k = (0.5, 0, −0.5): the conductivity mass is 2.3, and α uses ⟨√m⟩² = 3.0. Summed over the polar modes, α is 4.14, and with a mean phonon of 24 meV the length √(ħ/2mω) is 7.3 Å. The polaron is bound by 105 meV, and its mass is 11. With the band's anisotropy, the coupling adds to the polaron's mass, to first order, as α = 6.35 would in a round band. By direction and band, the masses run from about 0.93 to 28 or more, so one mass stands for them only roughly. The polaron's mass is unsure, since at so strong a coupling it rises steeply with any error in α, and the carrier may trap itself. None of these numbers for the holes counts as a value, since in r²SCAN+rVV10 another valley at the zone-boundary point k = (0, 0.5, −0.5), or a flat stretch of the band, lies within 0.05 eV of their edge, and the model leaves that out.", "Each band within 0.12 eV of an edge is calculated out to 0.4 Å⁻¹ from it, and interpolated smoothly between the calculated directions. The conductivity mass is from the carriers' mean squared speed in those bands, by Boltzmann's weights. Their kT is set to two fifths of the phonons' energy, so that a parabolic band's current would be carried at that energy.", "For the coupling and the range of masses, a band is taken as a parabola in each direction, which understates α and the polaron's mass where it flattens further out. Where it doesn't reach the phonons' energy, the parabola is fitted where it comes nearest to that, and is rough. In the coupling, a split-off band counts by its Boltzmann factor at 300 K, or is left out if it's over 0.04 eV away and flat in some direction. A polaron's mass is the conductivity mass times the factor that Feynman's whole solution gives for the ellipsoid that best fits its band.", "The lowest vibration at Γ, at 27 cm⁻¹, is too near zero to tell whether the crystal would distort.", "The remaining notes are on the crystal's structure and ground state.", "Its volume ends 5% smaller than in the measured structure from which it began. The calculation leaves out thermal and zero-point expansion."]}, "run_times": {"this_property": ["r²SCAN+rVV10 finite-difference Γ-point phonons with their ground state (41 atoms, 36 k-points): 21 min on 16 vCPUs (Intel Xeon).", "r²SCAN DFPT permittivity and Born charges with their ground state (41 atoms, 36 k-points, further k-points of its own for the field's response): 16 s on 16 vCPUs (AMD EPYC).", "r²SCAN+rVV10 single point with band energies, 4 runs (41 atoms, 24 k-points): from 6 s (bands at 22 k-points) to 49 s (bands at 189 k-points) on 16 vCPUs, summing to 87 s.", "Together these used 6.2 vCPU-hours."]}}